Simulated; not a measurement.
{"formula": "Ba4PbF10", "space_group": "I4/mmm", "property": "refractive index and optical absorption", "method": {"name": "r²SCAN with spin–orbit coupling, by independent particles, with the shift that would give HSE06's gap without the coupling, and without excitons, local fields or phonons", "program": "dft", "known_error": "In our tests it missed 15 measured gaps of compounds of Tl, Pb or Bi by 0.4 eV on average, mostly too low, and eight refractive indices were 4% too high."}, "notes": ["Each transition is smeared by 0.1 eV, which limits how well an onset is placed.", "In our tests on five halides of Tl or Pb, HSE06's gap with the coupling was 0.4 to 1.0 eV narrower than the measured one.", "The remaining notes are on the crystal's structure and ground state.", "Without spin–orbit coupling, the gap in r²SCAN of a halide of Tl or Pb is typically about 10% too narrow.", "With spin–orbit coupling a gap in r²SCAN is usually too narrow, so it needn't be nearer the real one than the gap without."], "values": {"refractive_index_at_long_wavelengths": 1.58, "electronic_permittivity": 2.48, "refractive_index_at_589_nm": 1.59, "birefringence_at_long_wavelengths": 0.003, "birefringence_at_589_nm": 0.003, "abbe_number": 57, "onset_of_direct_absorption_at_1_per_μm_eV": 6.29, "onset_above_band_gap_eV": 0.97, "onset_of_direct_absorption_at_10_per_μm_eV": 6.29, "direct_absorption_at_589_nm_per_μm": 0, "efficiency_of_an_ideal_solar_cell_0.5_μm_thick_by_direct_absorption_percent": 0.0}, "structure": {"cell": {"a": 4.34, "c": 30.702}, "sites": [["Ba", "4e", 0, 0, 0.1991], ["Ba", "4e", 0, 0, 0.4027], ["Pb", "2a", 0, 0, 0], ["F", "4d", 0, 0.5, 0.25], ["F", "8g", 0, 0.5, 0.0467], ["F", "8g", 0, 0.5, 0.1482]], "relaxed_in": "r²SCAN", "starting_structure": "a calculated one, made by putting other elements into a structure from the Materials Project or the Crystallography Open Database and relaxing it with the learned potential PET-OMat"}, "ground_state": {"method": "r²SCAN", "program": "dft", "energy_above_hull_meV_per_atom": 4, "magnetic_order": "none"}, "notes_on_the_results": {"notes": ["Every transition is moved up by 1.00 eV, which without the coupling would make the least direct gap 6.90 eV, as in HSE06. The coupling narrows r²SCAN's least direct gap by 0.61 eV, to 5.29 eV, which the shift makes 6.29 eV. It narrows r²SCAN's band gap by 0.38 eV, and the same change turns the 5.70 eV in HSE06 into 5.32 eV.", "Up to 13 eV, the mean ε₂, smoothed by 0.1 eV, has 5 peaks, of which the lowest in energy and the most prominent are 1.9 at 6.5 eV, 1.6 at 7.9 eV, 1.5 at 9.1 eV and 3.8 at 12.0 eV.", "Without the coupling, by the same functional and shift, absorption would reach 1 per μm at 6.90 eV, which is 1.20 eV above its band gap of 5.70 eV; the index at 589 nm would be 1.58; the Abbe number would be 62.3; a film's efficiency would be 0.0%."]}, "run_times": {"this_property": ["r²SCAN single point, 2 runs (15 atoms): 8 s (49 k-points) and 14 s (144 k-points) on 4 vCPUs (Intel Xeon).", "HSE06 single point with band energies (15 atoms, 25 k-points, bands at 4 k-points): 12 s on 16 vCPUs (AMD EPYC).", "r²SCAN+SOC single point with band energies (15 atoms, 49 k-points, with a search for the band edges over many further k-points): 17 s on 16 vCPUs (AMD EPYC).", "r²SCAN+SOC single point with independent-particle optics (15 atoms, 81 k-points, 5,184-point k-mesh for the optics, 286 bands): 22 min on 16 vCPUs (Intel Xeon).", "r²SCAN single point with independent-particle optics (15 atoms, 81 k-points, 5,184-point k-mesh for the optics, 143 bands): 67 s on 16 vCPUs (AMD EPYC).", "r²SCAN single point with independent-particle optics (15 atoms, 81 k-points, 143 bands, k·p interpolation between the k-points): 71 s on 4 vCPUs (Intel Xeon).", "Together these used 6.4 vCPU-hours."]}}